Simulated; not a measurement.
{"formula": "CsRbCdBr4", "space_group": "P2_1/m", "property": "relaxed structure and formation energy", "method": {"name": "r²SCAN+rVV10", "program": "dft"}, "notes": ["A learned potential took the relaxation's first steps, and DFT finished it. No distortion of lower symmetry was looked for, except any that an order of spins or orbitals brings, so the crystal may be unstable against one.", "The hull is built from a list of measured and predicted phases of these elements, in the same method. Most of those were relaxed by a learned potential and then loosely by DFT, which in a few left the potential's cell as it was.", "A label such as Br1 counts that element's sites, in the structure's order.", "The formation energy is relative to bcc Cs, bcc Rb, hcp Cd and solid Br₂.", "Our list of phases has no other structure of this formula, so none was compared.", "The gap of a halide in r²SCAN+rVV10 is typically 25 to 35% too narrow, by our tests."], "values": {"formation_energy_eV_per_atom": -1.61, "energy_above_hull_meV_per_atom": 30, "cohesive_energy_eV_per_atom": 2.88, "band_gap_eV": 3.73, "gap_is_direct": true, "least_direct_gap_eV": 3.73, "density_g_per_cm3": 4.12, "volume_Å3_per_atom": 37.47, "magnetic_order": "none", "dimensions_of_bonding": 3, "is_polar": false, "nearest_neighbours_Å": {"Cd–Br": 2.56, "Rb–Br": 3.46, "Cs–Br": 3.55}, "neighbours": {"Cs": "8 Br at 3.55 to 3.92 Å [2 more Br at 4.63 Å]", "Rb": "9 Br at 3.46 to 4.04 Å and 1 Cd at 3.83 Å", "Cd": "4 Br (1 at 2.56, 2 at 2.59 and 1 at 2.61 Å) [CdBr₄ tetrahedron, angles 104 to 116°]", "Br1": "1 Cd at 2.61 Å, 4 Rb (1 at 3.50, 1 at 3.81 and 2 at 4.04 Å) and 1 Cs at 3.55 Å", "Br2": "1 Cd at 2.56 Å, 1 Rb at 3.46 Å and 3 Cs (1 at 3.60 and 2 at 3.92 Å)", "Br3": "1 Cd at 2.59 Å, 2 Rb at 3.49 and 3.61 Å and 2 Cs at 3.72 and 3.79 Å"}, "lowest_mixture_of_other_formulas": [{"formula": "CsCdBr3", "space_group": "P6_3/mmc", "share_of_atoms": 0.536, "formation_energy_eV_per_atom": -1.498, "structure_is_from": "the Materials Project"}, {"formula": "Rb4CdBr6", "space_group": "R-3c", "share_of_atoms": 0.393, "formation_energy_eV_per_atom": -1.758, "structure_is_from": "the Materials Project"}, {"formula": "CsBr", "space_group": "Pm-3m", "share_of_atoms": 0.071, "formation_energy_eV_per_atom": -2.06, "structure_is_from": "the Materials Project"}], "energy_above_that_mixture_meV_per_atom": 30}, "structure": {"cell": {"a": 7.099, "b": 7.664, "c": 10.366, "beta": 111.55}, "sites": [["Cs", "2e", 0.1953, 0.25, 0.4125], ["Rb", "2e", 0.3083, 0.25, 0.9657], ["Cd", "2e", 0.6935, 0.25, 0.7864], ["Br", "2e", 0.8793, 0.25, 0.0553], ["Br", "2e", 0.9216, 0.25, 0.6436], ["Br", "4f", 0.5488, 0.016, 0.2713]], "relaxed_in": "r²SCAN+rVV10", "before_relaxation": {"source": "a calculated one from the Alexandria database", "space_group": "P2_1/m", "cell": {"a": 8.052, "b": 7.879, "c": 10.015, "beta": 108.24}, "sites": [["Cs", "2e", 0.2299, 0.25, 0.4333], ["Rb", "2e", 0.2762, 0.25, 0.9449], ["Cd", "2e", 0.7255, 0.25, 0.8088], ["Br", "2e", 0.9162, 0.25, 0.0739], ["Br", "2e", 0.9156, 0.25, 0.6374], ["Br", "4f", 0.4979, 0.006, 0.2474]]}}, "notes_on_the_results": {"notes": ["No moments survive from a start with parallel spins.", "The band gap is direct, at Γ."], "on_the_method": {"known_error": "On compounds with a large volume per atom in our tests, it missed measured formation enthalpies by 0.06 eV per atom and volumes by 1.7% on average. Its competing phases and elements may have used any of our builds. Put on one zero, their energies agreed within 0.13 meV per atom in nine of ten, but about one magnetic run in fifty ended in another state."}}, "run_times": {"relaxation_and_ground_state": ["The learned potential PET-MAD, first guess at the structure, which DFT may not use (14 atoms): 13 s on 4 vCPUs (AMD EPYC).", "r²SCAN+rVV10 single point (14 atoms, 3×3×3 k-mesh, spin-polarised): 9 s on 16 vCPUs (AMD EPYC).", "r²SCAN+rVV10 relaxation, 3 runs (14 atoms): from 7 s (24 k-points, 2 steps) to 17 s (3×3×3 k-mesh, 8 steps) on 16 vCPUs (AMD EPYC), summing to 35 s.", "r²SCAN+rVV10 single point with band energies (14 atoms, 24 k-points, bands at 55 k-points): 21 s on 16 vCPUs (Intel Xeon).", "r²SCAN+rVV10 single point with band energies (14 atoms, 24 k-points, bands at 5 k-points): 29 s on 4 vCPUs (Intel Xeon).", "Together these used 20 vCPU-minutes."]}}